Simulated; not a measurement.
{"formula": "ScZrS2", "space_group": "R3m", "property": "electric field gradients and quadrupole couplings", "method": {"name": "r²SCAN", "program": "dft", "known_error": "In our tests on 74 crystals, 83 quadrupole couplings of various elements lay typically 10% from the measured ones, and within 25% four times in five, though small ones can be far off."}, "notes": ["The gradients are for atoms at rest. Vzz is the tensor's principal value of largest size. A coupling is the size of eQVzz/h, for the isotope's tabulated quadrupole moment Q (Stone, IAEA, INDC(NDS)-0833, 2021). A site's number counts its element's sites in the structure's order."], "caution": "Some of these results are doubtful; see the notes after them.", "structure": {"cell": {"a": 3.55, "c": 19.591}, "sites": [["Sc", "3a", 0, 0, 0], ["Zr", "3a", 0, 0, 0.1704], ["S", "3a", 0, 0, 0.4161], ["S", "3a", 0, 0, 0.5867]], "relaxed_in": "r²SCAN", "starting_structure": "a calculated one from the Alexandria database"}, "values": {"sites": {"Sc": {"Vzz_1e21_V_per_m2": -1.54, "asymmetry": 0.0, "Vzz_axis": "along c", "isotope": "45Sc", "quadrupole_coupling_size_MHz": 8.18, "highest_NQR_line_MHz": 1.75}, "Zr": {"Vzz_1e21_V_per_m2": 0.83, "asymmetry": 0.0, "isotope": "91Zr", "quadrupole_coupling_size_MHz": 3.52, "highest_NQR_line_MHz": 1.06}, "S1": {"Vzz_1e21_V_per_m2": 0.94, "asymmetry": 0.0, "isotope": "33S", "quadrupole_coupling_size_MHz": 1.58, "highest_NQR_line_MHz": 0.79}, "S2": {"Vzz_1e21_V_per_m2": -0.11, "asymmetry": 0.0, "isotope": "33S", "quadrupole_coupling_size_MHz": 0.185, "highest_NQR_line_MHz": 0.092}}}, "ground_state": {"method": "r²SCAN", "program": "dft", "energy_above_hull_meV_per_atom": 104, "magnetic_order": "none"}, "notes_on_the_results": {"notes": ["At Zr, S1 and S2, a coarser mesh of k-points may change the gradient by up to a quarter, or by 0.04 × 10²¹ V/m² where it is small."]}, "run_times": {"this_property": ["r²SCAN single point with electric field gradients, 2 runs (4 atoms): 14 s (6,250 k-points) and 28 s (16,384 k-points) on 16 vCPUs (Intel Xeon)."]}}